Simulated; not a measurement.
{"formula": "BaIrSbO6", "space_group": "P312", "property": "electric field gradients and quadrupole couplings", "method": {"name": "r²SCAN", "program": "dft", "known_error": "These runs use the DFT code's usual PAW data, as the ground state did."}, "notes": ["The gradients are for atoms at rest. Vzz is the tensor's principal value of largest size. A coupling is the size of eQVzz/h, for the isotope's tabulated quadrupole moment Q (Stone, IAEA, INDC(NDS)-0833, 2021).", "Spin–orbit coupling is left out, which can move the gradients at and beside Ir and Sb. In our tests it moved some heavy elements' by next to nothing, and Bi's in Bi₂Se₃ by over half.", "The gradients are those of the magnetic state, whose order, uneven filling of the orbitals or slight distortion can give a site a gradient or an asymmetry that the structure's symmetry forbids. Where it makes a site's atoms differ, the largest is given. An NQR line leaves out the hyperfine field of that order, which would split it.", "The gradient at Ir depends on how its open d shell is filled, which spin–orbit coupling, left out here, can change. In our tests on four salts of Fe with nearly degenerate d orbitals, the splittings were mostly 1.6 to 3 times too large.", "The remaining notes are on the crystal's structure and ground state.", "The ground state's two gaps alone don't show whether spin–orbit coupling has inverted the bands.", "With spin–orbit coupling a gap in r²SCAN is usually too narrow, unless the bands are inverted, so it needn't be nearer the real one than the gap without.", "The magnetic orders were compared without spin–orbit coupling, which is strong on Ir, and can change which is lowest.", "r²SCAN can choose the wrong magnetic order, or give one to a crystal that really has none."], "caution": "Some of these results are doubtful; see the notes after them.", "values": {"sites": {"Ba": {"Vzz_1e21_V_per_m2": -8.94, "asymmetry": 0.0, "isotope": "137Ba", "quadrupole_coupling_size_MHz": 51.0, "highest_NQR_line_MHz": 25.5}, "Ir": {"Vzz_1e21_V_per_m2": -35.1, "asymmetry": 0.0, "Vzz_axis": "along c", "isotope": "191Ir", "quadrupole_coupling_size_MHz": 693, "highest_NQR_line_MHz": 347}, "Sb": {"Vzz_1e21_V_per_m2": 5.7, "asymmetry": 0.0, "isotope": "121Sb", "quadrupole_coupling_size_MHz": 74.8, "highest_NQR_line_MHz": 22.5}, "O": {"Vzz_1e21_V_per_m2": 7.84, "asymmetry": 0.89, "isotope": "17O", "quadrupole_coupling_size_MHz": 4.85, "highest_NQR_line_MHz": 1.31}}}, "structure": {"cell": {"a": 5.304, "c": 5.761}, "sites": [["Ba", "1a", 0, 0, 0], ["Ir", "1d", "1/3", "2/3", 0.5], ["Sb", "1f", "2/3", "1/3", 0.5], ["O", "6l", 0.0047, 0.3886, 0.3073]], "relaxed_in": "r²SCAN", "starting_structure": "a calculated one from the Alexandria database"}, "ground_state": {"method": "r²SCAN", "program": "dft", "energy_above_hull_meV_per_atom": 39, "magnetic_order": "antiferromagnetic"}, "notes_on_the_results": {"notes": ["By Löwdin's projections in the DFT code, Ir's d orbitals hold 6.74 electrons, and dxy + dx²−y² − (dxz + dyz)/2 − dz² is −0.41, with z along the axis of Vzz. These counts move charge from anions to cations, so they compare only between sites with like neighbours, and to about 0.03 electron. A positive imbalance makes Vzz more positive, but uneven p orbitals, which aren't counted, often outweigh it.", "The gradient at Ir is less sure than the known error says.", "Where the asymmetry is near 1, Vzz's sign and axis say little.", "The remaining notes are on the crystal's structure and ground state.", "Without a U, the gap in r²SCAN of a compound with moments on an open d shell can be several times too narrow.", "By the formula's charges, its Ir has four 5d electrons, and in an octahedron spin–orbit coupling usually leaves such an ion with no moment (J = 0). So the real crystal may well have no moments on Ir, and no order of them. In our tests K₂OsBr₆ and Ba₂YIrO₆ kept their moments even with the coupling, though both are really non-magnetic (Warzanowski et al., doi:10.1103/PhysRevB.108.125120, 2023; and Hammerath et al., arXiv:1707.06027, 2017)."]}, "run_times": {"this_property": ["r²SCAN single point with electric field gradients (18 atoms, 196 k-points, spin-polarised): 96 s on 4 vCPUs (Intel Xeon).", "r²SCAN single point (18 atoms, 196 k-points, spin-polarised): 21 s on 16 vCPUs (AMD EPYC).", "Together these used 12 vCPU-minutes."]}}